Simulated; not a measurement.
{"formula": "Pd6PtAg", "space_group": "Fm-3m", "property": "electric field gradients and quadrupole couplings", "method": {"name": "r²SCAN", "program": "our DFT code", "known_error": "In our tests on 74 crystals, none a known magnet or with a U, 83 quadrupole couplings lay typically 10% from the measured ones, but small ones can be far off, and in four salts with nearly degenerate d orbitals Fe's Mössbauer splittings were mostly 1.6 to 3 times too large."}, "notes": ["The gradients are for atoms at rest. Vzz is the tensor's principal value of largest size. A coupling is the size of eQVzz/h, for the isotope's tabulated quadrupole moment Q (Stone, IAEA, INDC(NDS)-0833, 2021).", "Spin–orbit coupling is left out, which can move the gradients at and beside Pt. In our tests it moved some heavy elements' by next to nothing, and Bi's in Bi₂Se₃ by over half.", "The gradient at Pd is what is left of large parts that cancel. In our repeats of gradients over 0.3 × 10²¹ V/m² that passed our other checks, our DFT code's and VASP's sizes differed by over a quarter at 3 of 36 sites of Pd and 12 of 55 of Pt.", "The gradients are those of the magnetic state, whose order, uneven filling of the orbitals or slight distortion can give a site a gradient or an asymmetry that the structure's symmetry forbids. Where it makes a site's atoms differ, the largest is given. An NQR line leaves out the hyperfine field of that order, which would split it."], "caution": "The crystal's structure or ground state is in some doubt; see the notes after the results.", "values": {"sites": {"Pd": {"Vzz_1e21_V_per_m2": -1.77, "asymmetry": 0.64, "Vzz_axis": "along ⟨110⟩ (towards a neighbouring Ag)", "isotope": "105Pd", "quadrupole_coupling_size_MHz": 28.3, "highest_NQR_line_MHz": 7.95}, "Pt": {"Vzz_1e21_V_per_m2": 0.0}, "Ag": {"Vzz_1e21_V_per_m2": 0.0}}}, "structure": {"cell": {"a": 7.869}, "sites": [["Pd", "24d", 0, 0.25, 0.25], ["Pt", "4a", 0, 0, 0], ["Ag", "4b", 0.5, 0.5, 0.5]], "relaxed_in": "r²SCAN", "starting_structure": "a guess, made by putting other elements into another crystal's structure, and relaxing or resizing it with learned potentials"}, "ground_state": {"method": "r²SCAN", "program": "our DFT code", "energy_above_hull_meV_per_atom": 0, "magnetic_order": "ferromagnetic", "kind_of_order_is_decided_in_this_method": false}, "notes_on_the_results": {"notes": ["By Löwdin's projections, Pd's d orbitals hold 9.31 electrons, and dxy + dx²−y² − (dxz + dyz)/2 − dz² is −0.10, with z along the axis of Vzz. These counts move charge from anions to cations, so they compare only between sites with like neighbours, and to about 0.03 electron. A positive imbalance makes Vzz more positive, but uneven p orbitals, which aren't counted, often outweigh it.", "The remaining notes are on the crystal's structure and ground state.", "The magnetic order is undecided, since the lowest states are too close to rank with confidence. DFT often gives a metal weak moments that the real one lacks, so this one's may not be real."]}, "run_times": {"this_property": ["Our DFT code, r²SCAN single point with electric field gradients (8 atoms, 15×15×15 k-mesh, spin-polarised): 29 s on 16 vCPUs (AMD EPYC).", "Our DFT code, r²SCAN single point with electric field gradients (8 atoms, 12×12×12 k-mesh, spin-polarised): 41 s on 4 vCPUs (AMD EPYC).", "Our DFT code, r²SCAN single point (8 atoms, 9×9×9 k-mesh, spin-polarised): 37 s on 4 vCPUs (AMD EPYC).", "Together these used 13 vCPU-minutes."]}}